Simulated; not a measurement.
{"formula": "Si", "crystal": "Si", "space_group": "Fd-3m", "property": "how much a point defect lowers the lattice thermal conductivity", "of": {"defect": "Hf on Si's site", "site": "8a (0.125, 0.125, 0.125)", "charge": 1, "unpaired_electrons": 1, "masses_amu": {"Hf": 178.5, "Si": 28.1}, "1e20_per_cm3_as_percent_of_the_atoms": 0.2}, "method": {"programs": "VASP 6.6.1, with our own scripts for the relaxations and force constants", "steps": ["The defect's spin and starting structure were taken from a separate search of ours in VASP, among several structures. By that search's energies in r²SCAN, set against HSE06's band edges, this isn't its stable charge at any Fermi level.", "The aim was to relax it in r²SCAN in supercells of 64 and 216 sites, and in HSE06 and PBEsol in 64, in a uniform background charge, and to take its force constants from moving the nearby atoms by ±0.02 Å, for its scattering of phonons. The runs have a cutoff of 420 eV and one k-point, away from Γ, but for r²SCAN's relaxation in the small supercell, which has 4 symmetric ones."], "sites_in_the_supercells": {"small": 64, "large": 216}}, "no_result": "Relaxed in r²SCAN, in the small supercell with 4 symmetric k-points, its highest filled level lies only 0.07 eV below the lowest empty one of that spin. Its vibrations would then mix those levels, which force constants don't describe.", "structure": {"host": {"cell_in_Å": {"r²SCAN": {"a": 5.44}, "HSE06": {"a": 5.432}, "PBEsol": {"a": 5.436}}, "sites_in_r²SCAN": [["Si", "8a", 0.125, 0.125, 0.125]], "origin_choice": 2, "starting_structure": "a measured one from the Crystallography Open Database"}}, "notes": ["VASP prints its BRMIX warning once in a charged cell's first, rough run, since that starts from neutral atoms' density. That one is harmless."], "run_times": ["r²SCAN relaxation in VASP (64 atoms): 758 s on 32 vCPUs (AMD EPYC)."]}